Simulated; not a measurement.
{"formula": "CuAlS2", "space_group": "I-42d", "property": "the elastic constants, and the bulk, shear and Young's moduli", "method": {"name": "small strains, starting from the crystal as relaxed in r²SCAN+rVV10", "program": "our DFT code", "run_in": "r²SCAN+rVV10", "as_run": ["Our DFT code strained the relaxed crystal, in r²SCAN+rVV10."], "in_general": "The cell is strained slightly along each independent direction, its atoms are relaxed, and the elastic constants are read from the stresses, in the ground state's own method and magnetic order. The moduli are Hill's means for a dense polycrystal at 0 K. They say how a perfect crystal gives at first, and nothing of when it yields or breaks. Our DFT code, VASP or ABINIT gives the forces and stresses, and our own scripts fit the constants to them. Outside our DFT code they also relax the atoms, and they correct VASP's stress for its cutoff."}, "notes": ["Our DFT code strained the relaxed crystal, in r²SCAN+rVV10."], "structure": {"cell": {"a": 5.277, "c": 10.448}, "sites": [["Cu", "4a", 0, 0, 0], ["Al", "4b", 0, 0, 0.5], ["S", "8d", 0.256, 0.25, 0.125]], "relaxed_in": "r²SCAN+rVV10", "starting_structure": "a measured one from the Crystallography Open Database"}, "values": {"bulk_modulus_in_GPa": 91, "shear_modulus_in_GPa": 38, "Young's_modulus_in_GPa": 100}, "notes_on_the_results": {"notes": ["Elastic constants in GPa (atoms relaxed under strains of about 1%, x along a and y in the plane of a and b): C₁₁ = 121, C₁₂ = 73.4, C₁₃ = 77.1, C₃₃ = 126, C₄₄ = 52.4, C₆₆ = 51.7.", "A polycrystal, by Hill's mean: bulk modulus 91.5 GPa, shear modulus 37.8 GPa, Young's modulus 99.8 GPa, Poisson's ratio 0.32."]}, "run_times": {"this_calculation": ["Our DFT code, r²SCAN+rVV10 relaxation in a fixed cell for the elastic constants, 4 runs (8 atoms, 147 k-points, 5 steps): 27 to 40 s each on 16 vCPUs, summing to 2.2 min."]}}